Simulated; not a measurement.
{"formula": "Sr2Ag4Zn3Sn", "space_group": "P-4m2", "property": "Bader charges", "method": {"name": "r²SCAN, with Bader's analysis of the density", "program": "our DFT code", "known_error": "In our tests on over 100 crystals, our DFT code's and VASP's mean charges of an element differed by 0.01 e in the median, and by about 0.3 e at most, in perchlorates, where our DFT code's match a calculation with all the electrons."}, "notes": ["Sites are numbered by element in the order of the structure's list, and are given only where an element's atoms differ by 0.05 e or more.", "A Bader charge is not an oxidation state: in a salt it's usually smaller, and in an alloy it also counts how the atoms share the space.", "Our own script averages the atoms' charges, and gives any maximum of the density on a bond between two like atoms of a non-metal or metalloid to those atoms.", "Electrons between the atoms, as in an electride, count as an atom's unless the density has a maximum there.", "The values leave out spin–orbit coupling."], "values": {"mean_charges_e": {"Sr": 1.42, "Ag": -0.64, "Zn": -0.04, "Sn": -0.16}, "charges_of_unlike_sites_e": {"Ag1": -0.51, "Ag2": -0.52, "Ag3": -0.76, "Zn1": 0.02, "Zn2": -0.08}, "mean_basin_volumes_Å3": {"Sr": 20.1, "Ag": 25.1, "Zn": 19.2, "Sn": 27.0}}, "structure": {"cell": {"a": 4.492, "c": 11.159}, "sites": [["Sr", "2g", 0, 0.5, 0.2459], ["Ag", "1a", 0, 0, 0], ["Ag", "1b", 0.5, 0.5, 0], ["Ag", "2g", 0, 0.5, 0.6459], ["Zn", "1c", 0.5, 0.5, 0.5], ["Zn", "2g", 0, 0.5, 0.8773], ["Sn", "1d", 0, 0, 0.5]], "relaxed_in": "r²SCAN", "starting_structure": "a calculated one from the Alexandria database"}, "ground_state": {"method": "r²SCAN", "program": "our DFT code", "energy_above_hull_meV_per_atom": 82, "magnetic_order": "none"}, "run_times": {"this_property": ["Our DFT code, r²SCAN single point with Bader charges (10 atoms, 384 k-points): 42 s on 4 vCPUs (AMD EPYC)."]}}